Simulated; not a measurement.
{"formula": "Ti3Cr2Si3", "space_group": "P6_3/mcm", "property": "optical response and colour of a metal", "method": {"name": "r²SCAN", "program": "dft", "known_error": "In our tests on 21 metals, its reflectance near 633 nm missed the measured one by 4 percentage points in the median, but by 19 to 28 in copper, TiN and AuAl₂, and in an earlier test by 38 in VN."}, "notes": ["The spectrum is that of independent particles, without local fields or spin–orbit coupling. The free electrons' damping isn't calculated, but taken as 0.1 eV. The transitions between bands are smeared by 0.1 eV, and their lifetimes, which would smooth peaks and dips, are left out.", "A reflectance is a flat surface's at normal incidence, and the colour is that of its mirror reflection in daylight. They and ε are means over polarisations. The film is free-standing and has that mean ε, and the sunlight is AM1.5G. The sphere is far smaller than the wavelength, and a value for a range is a mean over photon energy.", "The lowest plasmon is taken as the first energy at which ε₁ rises through zero with an ε₂ under 2, or under 5 if that zero is sharp. The strongest peak of energy loss can lie far higher. Over 8 eV ε₁ often grazes zero, so the plasmon can be many eV wide, and another zero could have counted. Its energy hasn't been tested against measurement.", "The remaining notes are on the crystal's structure and ground state.", "r²SCAN can give a metal moments that are too large, or that the real one lacks, and can choose the wrong order."], "caution": "Some of these results are doubtful; see the notes after them.", "values": {"unscreened_plasma_energy_of_free_electrons_eV": 2.53, "least_unscreened_plasma_energy_over_polarisations_eV": 1.2, "polarisation_of_plasmon_and_onset": "along c", "lowest_plasmon_eV": 19.63, "interband_onset_eV": null, "reflectance_percent": {"450 nm": 53, "550 nm": 54, "633 nm": 55, "650 nm": 55}, "permittivity_at_633_nm": {"ε1": 4.1, "ε2": 25}, "interband_ε2": {"0.5 eV": 54, "0.75 eV": 36, "1 eV": 30, "1.25 eV": 27, "1.5 eV": 30, "2 eV": 25, "3 eV": 14, "5 eV": 8.5}, "colour_CIELAB": {"L*": 79, "a*": 1, "b*": 1, "C*": 1}, "sunlight_absorbed_by_an_opaque_piece_percent": 44, "daylight_through_a_10_nm_film_percent": 19, "width_of_hyperbolic_range_eV": 0.0, "absorption_of_a_small_sphere_in_water_um2_per_um3": {"400 to 700 nm": 13, "700 to 1350 nm": 4.1}, "mean_interband_ε2_from_800_to_2500_nm": 33}, "structure": {"cell": {"a": 7.237, "c": 4.824}, "sites": [["Ti", "6g", 0.2423, 0, 0.25], ["Cr", "4d", "1/3", "2/3", 0], ["Si", "6g", 0.5965, 0, 0.25]], "relaxed_in": "r²SCAN", "starting_structure": "a guess, made by putting other elements into another crystal's structure, and relaxing or resizing it with learned potentials"}, "ground_state": {"method": "r²SCAN", "program": "dft", "energy_above_hull_meV_per_atom": 0, "magnetic_order": "antiferromagnetic"}, "notes_on_the_results": {"notes": ["The free electrons' plasma energy is 2.53 eV (1.2 across c and 4.0 along c). The plasmon is given for light polarised along c, where the crystal conducts best. That polarisation's ε₁ first rises through zero at 1.00 eV, but with an ε₂ of 27 that is too damped to count as a plasmon. The lowest zero that is sharp, or has little loss, is the plasmon at 19.63 eV.", "For light polarised along c, the ε₂ of the transitions between bands is already over 1 at 0.3 eV, the lowest energy that is looked at, so no onset is given. A clear window, in which it stays under 1 just above the plasmon, is looked for only where the plasmon lies under 5 eV.", "The absorption of a small sphere of it in water has no strong, clear peak between 0.5 and 5 eV, but rises to 52 μm² per μm³ by 5 eV. The sphere's plasmon needs ε₁ near −3.5 and a small ε₂.", "From 2.98 eV to 3.78 eV, ε₁ is negative for one polarisation and positive for another, and that is the widest of several such stretches. But to count as hyperbolic it has to be larger in size than ε₂ in both, and no such range is 0.05 eV wide. Within that stretch it comes nearest at 3.40 eV, where ε is 0.96 + 13i across c and −1.0 + 12i along c.", "These are the figures of the magnetic order that is given, and can change much with that order. The plasma energy and colour can be far off if the moments are false. Its free electrons move almost only along one direction. Such a metal often opens a gap by a Peierls distortion, which needs a larger cell or less symmetry than the relaxation allows."]}, "run_times": {"this_property": ["r²SCAN single point with independent-particle optics (16 atoms, 490 k-points, 199 bands, k·p interpolation between the k-points, spin-polarised): 85 s on 16 vCPUs (AMD EPYC)."]}}